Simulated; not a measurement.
{"formula": "Pt5TlAs", "space_group": "P4/mmm", "property": "Seebeck coefficient against doping and temperature", "of": {"carriers": "holes"}, "method": {"name": "Boltzmann equation at a constant relaxation time, on HSE06's bands with spin–orbit coupling, as our own script fitted them to its levels and r²SCAN's", "program": "The DFT code and BoltzTraP2 26.3.1", "known_error": "In our tests on five undoped semimetals at 300 K, it had the wrong sign in two, and missed the measured coefficients by 8 to 79 μV/K, while it gave another, Fe₂VAl, a false gap of about 1 eV. In later tests with the DFT code on ScAs and WSi₂, whose bands overlap by over 1 eV, it had the right signs, and missed their small coefficients by up to 7 μV/K. Our only test on a doped crystal whose bands overlap by over 0.1 eV in r²SCAN was Cu₃SbSe₄, which is really a semiconductor, and there it missed measured coefficients by up to 370 μV/K."}, "notes": ["Each mass is that of one parabolic band with as many holes and the same conductivity or Seebeck coefficient. Those are of the holes alone, and count the undoped crystal's own among them.", "The values without an axis are for grains of all orientations side by side.", "While one sign of carrier conducts, the coefficient depends on how the relaxation time changes with energy, and not on its length. The second set of values has scattering in proportion to the density of states, which in doped crystals missed measurements by more, nearly always falling short, and sometimes had the wrong sign. Among undoped semimetals it had the measured sign in CoSi, NbP, NbAs, TaAs and ScAs, but on r²SCAN's bands not in Fe₂VAl.", "Doping only moves the Fermi level in the static crystal's bands, which is crude at 10²¹ per cm³. Phonon drag and polarons are left out, and whether the crystal can be so doped or so heated isn't calculated."], "caution": "Some of these results are doubtful; see the notes after them.", "values": {"net_doping_per_cm3": [1e+18, 1e+19, 1e+20, 1e+21], "seebeck_coefficient_microvolt_per_K": {"300 K": [-2, -2, -1, 3], "600 K": [-3, -3, -2, 6], "900 K": [-5, -5, -4, 7]}, "seebeck_coefficient_with_scattering_by_density_of_states_microvolt_per_K": {"300 K": [16, 16, 14, -20], "600 K": [17, 17, 14, -19], "900 K": [15, 14, 12, -16]}, "seebeck_coefficient_by_axis_microvolt_per_K": {"a": {"300 K": [-1, -1, -1, 7], "600 K": [-1, -1, 0, 13], "900 K": [-1, -1, 1, 16]}, "c": {"300 K": [-3, -3, -2, -2], "600 K": [-6, -6, -5, -4], "900 K": [-10, -10, -10, -7]}}, "conductivity_over_relaxation_time_1e18_per_ohm_m_s": {"300 K": [180, 180, 180, 190], "600 K": [190, 190, 190, 190], "900 K": [190, 190, 190, 190]}, "conductivity_over_relaxation_time_by_axis_1e18_per_ohm_m_s": {"a": {"300 K": [150, 150, 150, 160], "600 K": [150, 150, 150, 160], "900 K": [160, 160, 160, 170]}, "c": {"300 K": [250, 250, 250, 240], "600 K": [250, 250, 250, 240], "900 K": [250, 250, 250, 240]}}, "undoped_seebeck_coefficient_microvolt_per_K": {"300 K": -2, "600 K": -3, "900 K": -5}, "undoped_seebeck_coefficient_with_scattering_by_density_of_states_microvolt_per_K": {"300 K": 16, "600 K": 17, "900 K": 15}, "undoped_seebeck_coefficient_by_axis_microvolt_per_K": {"a": {"300 K": -1, "600 K": -1, "900 K": -1}, "c": {"300 K": -3, "600 K": -6, "900 K": -10}}, "undoped_conductivity_over_relaxation_time_1e18_per_ohm_m_s": {"300 K": 180, "600 K": 190, "900 K": 190}, "undoped_conductivity_over_relaxation_time_by_axis_1e18_per_ohm_m_s": {"a": {"300 K": 150, "600 K": 150, "900 K": 160}, "c": {"300 K": 250, "600 K": 250, "900 K": 250}}, "undoped_carriers_of_each_sign_per_cm3": {"300 K": 1.2e+21, "600 K": 1.2e+21, "900 K": 1.2e+21}, "fermi_level_below_the_valence_band_top_eV": {"300 K": [0.75, 0.75, 0.76, 0.93], "600 K": [0.75, 0.76, 0.77, 0.92], "900 K": [0.76, 0.76, 0.78, 0.91]}, "conductivity_mass_in_electron_masses": {"300 K": [0.29, 0.29, 0.29, 0.33], "600 K": [0.3, 0.3, 0.3, 0.34], "900 K": [0.31, 0.31, 0.31, 0.35]}, "seebeck_mass_in_electron_masses": {"300 K": [0.36, 0.36, 0.36, 0.47], "600 K": [0.37, 0.37, 0.37, 0.48], "900 K": [0.41, 0.41, 0.41, 0.49]}, "highest_power_factor_over_relaxation_time_1e10_W_per_m_K2_s": {"300 K": 0.19, "600 K": 0.6, "900 K": 0.85}, "doping_at_that_power_factor_per_cm3": {"300 K": 1e+21, "600 K": 1e+21, "900 K": 1e+21}, "seebeck_coefficient_at_that_power_factor_microvolt_per_K": {"300 K": 3, "600 K": 6, "900 K": 7}, "overlap_of_these_bands_eV": 1.43}, "structure": {"cell": {"a": 4.035, "c": 7.202}, "sites": [["Pt", "1a", 0, 0, 0], ["Pt", "4i", 0, 0.5, 0.2912], ["Tl", "1c", 0.5, 0.5, 0], ["As", "1b", 0, 0, 0.5]], "relaxed_in": "r²SCAN", "starting_structure": "a calculated one from the Materials Project"}, "ground_state": {"method": "r²SCAN", "program": "dft", "energy_above_hull_meV_per_atom": 35, "magnetic_order": "none"}, "notes_on_the_results": {"notes": ["The bands are r²SCAN's, corrected by a fit to HSE06's own levels at 54 k-points. Near the edges the fit misses a point that is left out of it by about 12 meV, on average.", "The bands have an overlap of 1.43 eV, against an overlap of 1.11 eV in r²SCAN with spin–orbit coupling. A narrow gap or an overlap can change much with the method, and these results with it. HSE06 was made self-consistent on a thin k-mesh, which can widen a narrow gap by about 0.05 eV.", "Within 0.3 eV of their top, the valence bands have maxima at a point near k = (0, 0, 0.32) (2 valleys). Here k is in the reciprocal axes of the conventional cell. Valleys with a barrier of under 15 meV between them count as one.", "BoltzTraP2 interpolated the bands from 817 k-points that symmetry leaves distinct, and misses further points in and around the overlap by about 4 meV.", "If the real crystal has a gap, even HSE06 may leave it too narrow or closed, since the structure was relaxed without one, which can move the bonds that set it.", "The undoped crystal's own electrons and holes change the coefficient by 10 μV/K or more up to 10²⁰ per cm³ at 300 K, up to 10²¹ at 600 K and up to 10²¹ at 900 K, and the second set's often at heavier doping and lower temperature too. Those values, of which some even have their sign reversed, hang on the overlap, and on giving electrons and holes the same relaxation time.", "The undoped values hang on the overlap, and the coefficient above all on the assumption that electrons and holes have the same relaxation time. At 300, 600 and 900 K the two sets disagree even in its sign, so the bands alone don't settle it.", "The highest power factor is sought among the dopings of 10¹⁷ to 10²¹ per cm³ that give the coefficient the carriers' own sign, and leave the Fermi level within 0.5 eV of the overlap. At 300, 600 and 900 K it is still rising at one of those limits. At 300, 600 and 900 K its coefficient is under 100 μV/K in size, so the carriers' own conduction of heat would leave a poor thermoelectric."]}, "run_times": {"this_property": ["r²SCAN+SOC single point with band energies, 13 runs (7 atoms, 400 k-points): from 9 s (bands at 43 k-points) to 29 s (bands at 90 k-points) on 16 vCPUs, summing to 4.1 min.", "Gaussian-process model of a hybrid's correction to the bands, 4 runs: 1 to 2 s each on 4 vCPUs (AMD EPYC), summing to 6 s.", "HSE06+SOC single point with band energies, 3 runs (7 atoms, 32 k-points, light settings): from 30 s (bands at 13 k-points) to 35 s (bands at 18 k-points) on 16 vCPUs (AMD EPYC), summing to 97 s.", "BoltzTraP2, band interpolation and Boltzmann transport (7 atoms, 12 bands, 817 irreducible k-points): 48 s on 4 vCPUs (AMD EPYC).", "BoltzTraP2, band interpolation and search for valleys (7 atoms, 12 bands, 817 irreducible k-points): 39 s on 4 vCPUs (AMD EPYC).", "Together these used 98 vCPU-minutes."]}}